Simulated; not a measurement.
{"formula": "NaTlBr2", "space_group": "R-3m", "property": "relaxed structure and formation energy", "method": {"name": "r²SCAN+rVV10", "program": "our DFT code"}, "notes": ["A learned potential took the relaxation's first steps, and DFT finished it. No distortion of lower symmetry was looked for, except any that an order of spins or orbitals brings, so the crystal may be unstable against one.", "The values with spin–orbit coupling rest on a further run, with no atom moved. All the others leave it out. In our tests on six compounds, our DFT code and VASP differed by 0.01 eV per atom on average in the coupling's effect on the formation energy.", "The hull is built from a list of measured and predicted phases of these elements, in the same method. Most of those were relaxed by a learned potential and then loosely by DFT, which in a few left the potential's cell as it was.", "Without spin–orbit coupling, which lowers free atoms of Tl, Pb, Bi and Po, the cohesive energy is too high.", "The formation energy is relative to bcc Na, hcp Tl and solid Br₂.", "Our list of phases has no other structure of this formula, so none was compared.", "Without spin–orbit coupling, the gap in r²SCAN+rVV10 of a halide of Tl or Pb is typically about 10% too narrow.", "With spin–orbit coupling a gap in r²SCAN+rVV10 is usually too narrow, so it needn't be nearer the real one than the gap without."], "structure": {"cell": {"a": 4.321, "c": 22.625}, "sites": [["Na", "3a", 0, 0, 0], ["Tl", "3b", 0, 0, 0.5], ["Br", "6c", 0, 0, 0.2616]], "relaxed_in": "r²SCAN+rVV10", "before_relaxation": {"source": "a calculated one from the Alexandria database", "space_group": "R-3m", "cell": {"a": 4.467, "c": 22.681}, "sites": [["Na", "3a", 0, 0, 0], ["Tl", "3b", 0, 0, 0.5], ["Br", "6c", 0, 0, 0.261]]}}, "values": {"formation_energy_eV_per_atom": -1.349, "energy_above_hull_meV_per_atom": 28, "cohesive_energy_eV_per_atom": 2.96, "band_gap_eV": 3.04, "gap_is_direct": false, "least_direct_gap_eV": 3.44, "density_g_per_cm3": 5.27, "volume_Å3_per_atom": 30.49, "magnetic_order": "none", "formation_energy_with_spin_orbit_eV_per_atom": -1.306, "band_gap_with_spin_orbit_eV": 2.85, "least_direct_gap_with_spin_orbit_eV": 3.24, "dimensions_of_bonding": 3, "is_polar": false, "nearest_neighbours_Å": {"Na–Br": 2.98, "Tl–Br": 3.29}, "neighbours": {"Na": "6 Br at 2.98 Å [NaBr₆ octahedron, angles 87 to 93°]", "Tl": "6 Br at 3.29 Å [TlBr₆ octahedron, angles 82 to 98°]", "Br": "3 Na at 2.98 Å and 3 Tl at 3.29 Å"}, "lowest_mixture_of_other_formulas": [{"formula": "NaBr", "space_group": "Fm-3m", "share_of_atoms": 0.5, "formation_energy_eV_per_atom": -1.8, "structure_is_from": "the Materials Project"}, {"formula": "TlBr", "space_group": "Pm-3m", "share_of_atoms": 0.5, "formation_energy_eV_per_atom": -0.954, "structure_is_from": "the Materials Project"}], "energy_above_that_mixture_meV_per_atom": 28}, "notes_on_the_results": {"notes": ["Through its 6 Br, Na shares edges with 6 Na and 6 Tl, and corners with 6 Tl. Through its 6 Br, Tl shares edges with 6 Na and 6 Tl, and corners with 6 Na.", "The relaxed crystal is itself among the listed phases, one from Alexandria.", "No moments survive from a start with parallel spins.", "The band gap is indirect, from the zone-boundary point k = (0, 0, 1.5) to the zone-boundary point k = (0, 0.5, 1). The least direct gap lies at the zone-boundary point k = (0, 0, 1.5). Here k is in the reciprocal axes of the conventional cell."], "on_the_method": {"known_error": "On compounds with a large volume per atom in our tests, it missed measured formation enthalpies by 0.06 eV per atom and volumes by 1.7% on average. Its competing phases and elements may have used any of our builds. Put on one zero, their energies agreed within 0.13 meV per atom in nine of ten, but about one magnetic run in fifty ended in another state."}}, "run_times": {"relaxation_and_ground_state": ["The learned potential PET-MAD, first guess at the structure, which DFT may not use (4 atoms): 13 s on 4 vCPUs (Intel Xeon).", "Our DFT code, r²SCAN+rVV10 single point, 2 runs (4 atoms): 4 s (75 k-points, spin-polarised) and 4 s (49 k-points) on 4 vCPUs.", "Our DFT code, r²SCAN+rVV10 relaxation, 2 runs (4 atoms): 5 s (392 k-points, 2 steps) and 8 s (75 k-points, 6 steps) on 4 vCPUs.", "Our DFT code, r²SCAN+rVV10 single point with band energies, 2 runs (4 atoms, 81 k-points): 3 s (bands at 26 k-points) and 4 s (bands at 68 k-points) on 4 vCPUs (AMD EPYC).", "Our DFT code, r²SCAN+rVV10+SOC single point with band energies (4 atoms, 49 k-points, bands at 10 k-points): 4 s on 4 vCPUs (AMD EPYC).", "Our DFT code, r²SCAN+rVV10+SOC single point with band energies (4 atoms, 49 k-points, with a search for the band edges over many further k-points): 5 s on 16 vCPUs (AMD EPYC).", "Together these used 4.3 vCPU-minutes."]}}